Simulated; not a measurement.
{"formula": "Sr2RuO4", "space_group": "I4/mmm", "property": "sound speeds, the Debye temperature, and rough estimates of the thermal conductivity", "method": {"name": "Christoffel's equation for sound, starting from the crystal as relaxed in LDA", "program": "dft", "run_in": "LDA", "by_quantity": ["Debye temperature, longitudinal speed of sound, transverse speed of sound: LDA, from the elastic constants"], "in_general": "The elastic constants, from strained cells in the ground state's own method, give the speeds and the Debye temperature. Cahill's model gives the conductivity of a glass, and Slack's formula a rough one for the crystal, with no scattering calculated and the anharmonicity guessed from Poisson's ratio. In our test on 51 measured crystals, with r²SCAN's elastic constants, Slack's was typically off by a factor of 2.6, either way. The ground state's own program gives the stresses. Our own scripts fit the elastic constants to them, and apply the published formulas."}, "values": {"longitudinal_sound_speed_of_a_polycrystal_in_km/s": 6.52, "shear_sound_speed_of_a_polycrystal_in_km/s": 3.44, "Debye_mean_of_the_sound_speeds_in_km/s": 3.82, "highest_sound_speed_in_any_direction_in_km/s": 6.81, "lowest_sound_speed_in_any_direction_in_km/s": 3.18, "acoustic_impedance_of_a_polycrystal_in_MRayl": 40.8, "Debye_temperature_from_the_elastic_constants_in_K": 485, "least_lattice_thermal_conductivity_at_300_K_by_Cahill's_model_in_W/(m_K)": 1.13, "lattice_thermal_conductivity_at_300_K_by_Slack's_formula_in_W/(m_K)": null}, "structure": {"cell": {"a": 3.794, "c": 12.54}, "sites": [["Sr", "4e", 0, 0, 0.3526], ["Ru", "2a", 0, 0, 0], ["O", "4c", 0, 0.5, 0], ["O", "4e", 0, 0, 0.1629]], "relaxed_in": "LDA", "starting_structure": "a measured one from the Crystallography Open Database"}, "notes_on_the_results": {"notes": ["Sound, from the elastic constants by the DFT code's LDA: in a polycrystal 6.52 km/s lengthwise and 3.44 in shear, from a bulk modulus of 168 GPa, a shear modulus of 73.9 GPa and a density of 6.26 g/cm³. Its acoustic impedance is 40.8 MRayl.", "The three waves' speeds in km/s are 6.81, 3.28 and 3.18 along a; 6.78, 3.28 and 3.28 along c. Over all directions they range from 3.18 to 6.81.", "Debye temperature: 485 K, from a mean speed of 3.82 km/s, which is over the single crystal's directions and weights the slowest waves most.", "Cahill's model gives 1.13 W/(m K) at 300 K for the conductivity that its lattice would have as a glass, which is roughly the least that it could have.", "In LDA it is a metal, whose electrons carry and scatter heat, so Slack's estimate is left out."]}, "run_times": {"this_calculation": ["LDA relaxation in a fixed cell for the elastic constants, 4 runs (7 atoms, 18×18×18 k-mesh): from 31 s to 3.2 min (both of those: 5 steps) on 16 vCPUs, summing to 6.2 min."]}}